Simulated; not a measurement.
{"formula": "AgBeF3", "space_group": "C2/c", "property": "relaxed structure and formation energy", "method": {"name": "r²SCAN", "program": "dft", "known_error": "On oxides and halides in our tests, it missed measured formation enthalpies by 0.07 eV per atom and volumes by 1% on average. Its competing phases and elements may have used any of our builds. Put on one zero, their energies agreed within 0.13 meV per atom in nine of ten, but about one magnetic run in fifty ended in another state."}, "notes": ["A learned potential took the relaxation's first steps, and DFT finished it. No distortion of lower symmetry was looked for, except any that an order of spins or orbitals brings, so the crystal may be unstable against one.", "The hull is built from a list of measured and predicted phases of these elements, in the same method. Most of those were relaxed by a learned potential and then loosely by DFT, which in a few left the potential's cell as it was.", "In our tests the cohesive energies of 22 transition metals missed by 0.4 eV per atom on average, and a compound carries its elements' errors in proportion.", "A label such as Ag1 counts that element's sites, in the structure's order.", "The formation energy is relative to fcc Ag, hcp Be and F₂ molecules.", "r²SCAN puts Cu's and Ag's filled d levels too high, so such a compound's gap is typically 1 to 2 eV too narrow, and can close."], "structure": {"cell": {"a": 10.107, "b": 10.256, "c": 4.756, "beta": 93.52}, "sites": [["Ag", "4e", 0, 0.1049, 0.25], ["Ag", "4e", 0, 0.7086, 0.25], ["Be", "8f", 0.209, 0.4192, 0.2747], ["F", "8f", 0.1402, 0.0903, 0.7184], ["F", "8f", 0.1372, 0.296, 0.1841], ["F", "8f", 0.163, 0.4627, 0.5736]], "relaxed_in": "r²SCAN", "before_relaxation": {"source": "a calculated one from the Open Quantum Materials Database", "space_group": "C2/c", "cell": {"a": 9.946, "b": 10.015, "c": 4.728, "beta": 93.85}, "sites": [["Ag", "4e", 0, 0.1034, 0.25], ["Ag", "4e", 0, 0.7061, 0.25], ["Be", "8f", 0.2069, 0.4175, 0.269], ["F", "8f", 0.1403, 0.0893, 0.7219], ["F", "8f", 0.1427, 0.2864, 0.1838], ["F", "8f", 0.1559, 0.4647, 0.5626]]}}, "values": {"formation_energy_eV_per_atom": -2.566, "energy_above_hull_meV_per_atom": 9, "cohesive_energy_eV_per_atom": 4.43, "band_gap_eV": 2.68, "gap_is_direct": false, "least_direct_gap_eV": 2.75, "density_g_per_cm3": 4.69, "volume_Å3_per_atom": 12.3, "magnetic_order": "none", "dimensions_of_bonding": 3, "is_polar": false, "nearest_neighbours_Å": {"Be–F": 1.51, "Ag–F": 2.42}, "neighbours": {"Ag1": "6 F (2 at 2.43, 2 at 2.46 and 2 at 2.57 Å) and 2 Ag at 3.05 Å [2 more F at 2.98 Å]", "Ag2": "6 F (2 at 2.42, 2 at 2.51 and 2 at 2.58 Å) and 2 Ag at 3.05 Å [AgF₆ octahedron, angles 70 to 105°]", "Be": "4 F (1 at 1.51, 1 at 1.53 and 2 at 1.59 Å) [BeF₄ tetrahedron, angles 103 to 115°]", "F1": "1 Be at 1.53 Å and 3 Ag (1 at 2.46, 1 at 2.51 and 1 at 2.57 Å)", "F2": "1 Be at 1.51 Å and 2 Ag at 2.42 and 2.43 Å", "F3": "2 Be at 1.59 Å (131° apart) and 1 Ag at 2.58 Å"}, "shortest_distances_of_other_pairs_Å": {"Be–Be": 2.9, "Ag–Be": 3.43}, "lowest_mixture_of_other_formulas": [{"formula": "Ag2BeF4", "space_group": "Pnma", "share_of_atoms": 0.7, "formation_energy_eV_per_atom": -2.177, "structure_is_by_analogy": true}, {"formula": "BeF2", "space_group": "P3_121", "share_of_atoms": 0.3, "formation_energy_eV_per_atom": -3.503, "structure_is_from": "the Materials Project"}], "energy_above_that_mixture_meV_per_atom": 9}, "notes_on_the_results": {"notes": ["Through its 6 F, Ag1 shares edges with 5 Ag, and corners with 6 Be. Through its 6 F, Ag2 shares edges with 3 Ag, and corners with 8 Be. Through its 4 F, Be shares corners with 7 Ag and 2 Be (Be–F–Be 131°).", "Learned potentials relaxed some other structures of this formula and put them higher, and DFT didn't calculate them. The nearest are in space groups Cm, R-3 and R-3c, and are estimated to lie about 140, 140 and 195 meV per atom higher.", "The relaxed crystal is itself among the listed phases, one from OQMD.", "No moments survive from a start with parallel spins.", "The band gap is indirect, from the zone-boundary point k = (0, 1, 0) to Γ. The least direct gap lies at Γ. Here k is in the reciprocal axes of the conventional cell."]}, "run_times": {"relaxation_and_ground_state": ["The learned potential PET-MAD, first guess at the structure, which DFT may not use (20 atoms): 13 s on 4 vCPUs (AMD EPYC).", "r²SCAN single point (20 atoms, 40 k-points, spin-polarised): 23 s on 4 vCPUs (Intel Xeon).", "r²SCAN single point (20 atoms, 168 k-points): 5 s on 16 vCPUs (AMD EPYC).", "r²SCAN relaxation (20 atoms, 40 k-points, 7 steps): 10 s on 16 vCPUs (Intel Xeon).", "r²SCAN single point with band energies (20 atoms, 40 k-points, bands at 83 k-points): 6 s on 16 vCPUs (AMD EPYC).", "r²SCAN single point with band energies (20 atoms, 40 k-points, bands at 10 k-points): 14 s on 4 vCPUs (Intel Xeon).", "Together these used 8.9 vCPU-minutes."]}}